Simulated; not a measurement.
{"formula": "Sc3CrFe8", "space_group": "R3m", "property": "orbital make-up of the electronic states", "method": {"name": "r²SCAN, with Löwdin's projections of the states", "program": "our DFT code", "known_error": "In our tests on 61 crystals, our DFT code and VASP agreed within 0.05 eV on a centre and 1 point on a share nine times in ten, but another choice of orbitals often changes a share by 10 to 60% of itself, and typically moves a centre by 0.1 eV, or by 0.3 for an early metal's d and 0.7 for a metal's p."}, "notes": ["Our DFT code projects the states on free atoms' orbitals, made orthogonal by Löwdin's method, and our own script averages over energy, so counts and shares are approximate.", "A shell's centre is the mean energy of the middle 80% of its filled states, over all its element's atoms, and its marks are the means around their 10% and 90% points. Its count includes its share of the bonds, so a formally empty shell has one too.", "Energies are from the Fermi level, and states are counted down to −12 eV, or −17 for Sc 3d and Cr 3d. A shell may have gaps between its marks, so its centre is a mean and needn't be a level. Weight in a distant band can pull a mark far out, and the centre too.", "Densities of states are of both spins, and are converged to about 5%, except beside narrow peaks and in dips. Those at the Fermi level are averaged over about 0.1 eV, so beside a steep edge they take in its tail.", "The rest of the states lies in shells that aren't named, such as most elements' outer s, or in no orbital, as between the atoms. Most metals' empty p shells aren't projected on, so their neighbours' counts and shares take in part of that weight.", "The d shell of Sc is wide enough to take in part of the neighbours' states, so its weight in the filled states and at the Fermi level can be too high.", "The remaining notes are on the crystal's structure and ground state.", "r²SCAN puts the magnetic metals Cr, Fe and Co too low in energy beside many of their compounds, so one that has been made can seem unstable, most of all where that element is among its competing phases.", "r²SCAN can give a metal moments that are too large, or that the real one lacks, and can choose the wrong order."], "values": {"filled_shells": {"Sc 3d": {"electrons_per_atom": 2.0, "centre_eV": -1.84, "lower_mark_eV": -4.1, "upper_mark_eV": -0.5}, "Cr 3d": {"electrons_per_atom": 4.8, "centre_eV": -2.61, "lower_mark_eV": -3.8, "upper_mark_eV": -1.3}, "Fe 3d": {"electrons_per_atom": 6.8, "centre_eV": -2.39, "lower_mark_eV": -4.1, "upper_mark_eV": -0.8}}, "states_at_the_fermi_level_per_eV_per_atom": 0.79, "mean_states_per_eV_per_atom_in_ranges_from_the_fermi_level": {"−1.5 to 0 eV": 1.2, "−0.3 to 0 eV": 0.59, "0 to 0.3 eV": 0.62, "0 to 1.5 eV": 0.78}, "shares_at_the_fermi_level_percent": {"Fe 3d": 60, "Sc 3d": 16, "Cr 3d": 8, "the rest": 16}, "states_at_the_fermi_level_per_eV_per_atom_of_its_element": {"Sc 3d": 0.5, "Cr 3d": 0.75, "Fe 3d": 0.7}}, "structure": {"cell": {"a": 4.949, "c": 24.188}, "sites": [["Sc", "3a", 0, 0, 0], ["Sc", "3a", 0, 0, 0.1255], ["Sc", "3a", 0, 0, 0.5019], ["Cr", "3a", 0, 0, 0.6259], ["Fe", "3a", 0, 0, 0.3136], ["Fe", "3a", 0, 0, 0.8138], ["Fe", "9b", 0.1663, 0.8337, 0.898], ["Fe", "9b", 0.1661, 0.8339, 0.396]], "relaxed_in": "r²SCAN", "starting_structure": "a calculated one from the Alexandria database"}, "ground_state": {"method": "r²SCAN", "program": "our DFT code", "energy_above_hull_meV_per_atom": 39, "magnetic_order": "ferrimagnetic"}, "notes_on_the_results": {"notes": ["Within 1.5 eV of the Fermi level the density of states, per eV and atom and averaged over about 0.1 eV, is highest (1.96) at −0.85 eV. Within 1.5 eV of the Fermi level it is lowest (0.33) at −0.30 eV."]}, "run_times": {"this_property": ["Our DFT code, r²SCAN single point with density of states (12 atoms, 9×9×9 k-mesh, 16×16×16 k-mesh for the density of states, spin-polarised): 2.3 min on 16 vCPUs (AMD EPYC)."]}}